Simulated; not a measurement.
{"formula": "CdTe", "space_group": "P6_3mc", "property": "lattice thermal conductivity", "of": {"temperature_K": 300}, "method": {"name": "the phonons' Boltzmann equation with three-phonon, four-phonon and isotope scattering, and wave-like tunnelling between branches, on forces from r²SCAN+rVV10", "program": "The DFT code, phono3py 4.13 and FourPhonon 1.3, with our own scripts for the force constants", "known_error": "In our test of r²SCAN near 300 K on 44 crystals that are bonded in three dimensions, it lay typically 13% above single crystals' measured values and 50% above polycrystals', and one in ten was off by a factor of 2."}, "notes": ["The conductivity is a mean over directions, for the perfect lattice as it is at 0 K, whether or not that survives to this temperature.", "The force constants were fitted to the forces in 108 randomly displaced supercells, with Born charges found by perturbation theory with r²SCAN.", "The strongest bonds set the cubic forces' share, which says little of a loosely held atom.", "The carriers' medians are weighted by the heat that each mode carries, and that of the free path needn't be the product of the other two. These medians follow whichever modes still carry the heat, so more scattering can raise them.", "Branches are counted from the lowest at each wavevector.", "The phonons' mesh has 3,971 wavevectors, and a listed mode's share of the heat is that of all its equivalent wavevectors together. The modes nearest Γ also stand for the longer waves that the mesh misses, so their shares, and those of the lowest frequencies, depend on the mesh. The four-phonon rates are sampled at random, so the lifetime and share of a mode that is scattered mostly that way can be far off.", "Tunnelling between branches is in the conductivity, and is left out of the shares of the heat and of the medians. Tunnelling isn't calculated again for any figure in grains, with one isotope or without four-phonon scattering.", "The grains' walls are taken to scatter every phonon.", "Wavevectors q are in the reciprocal axes of the conventional cell.", "The values leave out spin–orbit coupling.", "The remaining notes are on the crystal's structure and ground state.", "The gap in r²SCAN+rVV10 is typically 20 to 30% too narrow, by our tests.", "With spin–orbit coupling a gap in r²SCAN+rVV10 is usually too narrow, so it needn't be nearer the real one than the gap without."], "values": {"conductivity_W_per_m_K": 3.9, "conductivity_by_axis_W_per_m_K": {"a": 3.9, "b": 3.9, "c": 4.2}, "isotopically_pure_conductivity_W_per_m_K": 4.0, "conductivity_in_100_nm_grains_W_per_m_K": 2.1, "lattice_thermal_diffusivity_mm2_per_s": 3.4, "isochoric_heat_capacity_MJ_per_m3_K": 1.17, "heat_carriers": {"median_free_path_nm": 84, "median_speed_km_per_s": 1.4, "median_lifetime_ps": 46, "percent_of_heat_capacity_that_carries_half_the_heat": 1.4}, "frequency_below_which_heat_is_carried_cm-1": {"50%": 25, "90%": 67}, "percent_of_heat_by_frequency_cm-1": {"0 to 10": 11, "10 to 20": 30, "20 to 30": 19, "30 to 40": 16, "40 to 50": 9, "50 to 60": 5, "60 to 70": 2, "70 to 80": 1, "80 to 90": 3, "90 to 100": 3, "over 100": 3}, "percent_of_heat_by_branch": {"1": 25, "2": 28, "3": 16, "4": 6, "5": 21, "6": 2, "7 to 12": 2}, "modes_that_carry_the_most_heat": [{"branch": 3, "at": "q = (1/19, 0, 0)", "equivalent_wavevectors": 6, "frequency_cm-1": 14, "speed_km_per_s": 3.2, "lifetime_ps": 260, "percent_of_heat": 5.5}, {"branch": 2, "at": "q = (1/19, 0, 1/11)", "equivalent_wavevectors": 12, "frequency_cm-1": 10, "speed_km_per_s": 1.8, "lifetime_ps": 300, "percent_of_heat": 3.5}, {"branch": 3, "at": "q = (1/19, 0, 1/11)", "equivalent_wavevectors": 12, "frequency_cm-1": 19, "speed_km_per_s": 3.1, "lifetime_ps": 98, "percent_of_heat": 3.5}, {"branch": 2, "at": "q = (1/19, 0, 0)", "equivalent_wavevectors": 6, "frequency_cm-1": 6, "speed_km_per_s": 1.4, "lifetime_ps": 470, "percent_of_heat": 2.0}, {"branch": 1, "at": "q = (1/19, 0, 1/11)", "equivalent_wavevectors": 12, "frequency_cm-1": 8, "speed_km_per_s": 1.3, "lifetime_ps": 270, "percent_of_heat": 1.8}, {"branch": 1, "at": "q = (1/19, 0, 0)", "equivalent_wavevectors": 6, "frequency_cm-1": 6, "speed_km_per_s": 1.4, "lifetime_ps": 440, "percent_of_heat": 1.8}, {"branch": 3, "at": "q = (0, 0, 1/11)", "equivalent_wavevectors": 2, "frequency_cm-1": 15, "speed_km_per_s": 3.6, "lifetime_ps": 190, "percent_of_heat": 1.7}, {"branch": 5, "at": "q = (2/19, 1/19, 2/11)", "equivalent_wavevectors": 24, "frequency_cm-1": 44, "speed_km_per_s": 2.9, "lifetime_ps": 35, "percent_of_heat": 1.5}], "heat_capacity_weighted_anharmonic_linewidth_percent_of_frequency": 3.0, "cubic_forces_at_classical_thermal_displacements_percent_of_harmonic": 25, "four_phonon_percent_of_heat_carrying_phonons_scattering": 36, "tunnelling_percent_of_conductivity": 1}, "measured": ["Measured on CdTe (F-43m): thermal conductivity 7.5 W/(m K) (300 K).", "Measured on CdTe (zincblende, F-43m): thermal conductivity 0.0628 W/(cm K) (approximate).", "Measured on CdTe (cubic, F-43m): thermal conductivity 6.3 W/(m K) (300 K).", "Measured on CdTe (zincblende, F-43m): thermal conductivity 0.06 W/(cm K), or 6 W/(m K)."], "structure": {"cell": {"a": 4.605, "c": 7.55}, "sites": [["Cd", "2b", "1/3", "2/3", 0], ["Te", "2b", "1/3", "2/3", 0.3742]], "relaxed_in": "r²SCAN+rVV10", "starting_structure": "a calculated one from the Materials Project"}, "ground_state": {"method": "r²SCAN+rVV10", "program": "dft", "energy_above_hull_meV_per_atom": 0, "magnetic_order": "none"}, "notes_on_the_results": {"notes": ["The conductivity would be 81% higher without four-phonon scattering, and 1% lower in the relaxation-time approximation. The rise without four-phonon scattering is more than those collisions' share suggests, partly since it rests on modes with little other scattering, which are sampled coarsely.", "Our own correction for the longest sound waves, which phono3py's mesh samples poorly, gives 9% of the conductivity.", "A separate calculation of its harmonic spectrum, by frozen waves, found no imaginary mode at its own wavevectors."]}, "run_times": {"this_property": ["Drawing of randomly displaced supercells: 1 s on 4 vCPUs (AMD EPYC).", "r²SCAN+rVV10 single point, 54 runs: from 9 s (28 atoms, 8 k-points) to 24 s (32 atoms, 18 k-points) on 16 vCPUs (AMD EPYC), summing to 12 min.", "r²SCAN+rVV10 single point, 58 runs: from 12 s (16 atoms, 2×2×2 k-mesh) to 30 s (24 atoms, 2×2×2 k-mesh) on 4 vCPUs (AMD EPYC), summing to 20 min.", "r²SCAN DFPT permittivity and Born charges with their ground state (4 atoms, 196 k-points, 600-point k-mesh for the density and further k-points of its own for the field's response): 92 s on 4 vCPUs (AMD EPYC).", "phono3py and FourPhonon, phonon Boltzmann transport with three-phonon scattering and randomly sampled four-phonon processes, after a fit of force constants to given forces (4 atoms, 3,971 three-phonon q-points): 3.3 min on 16 vCPUs (Intel Xeon).", "Together these used 5.5 vCPU-hours."]}}